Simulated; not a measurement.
{"formula": "CaGdCuSe2S", "space_group": "Cmcm", "property": "magnetic ordering temperature, exchange couplings and magnons", "method": {"name": "r²SCAN fit to collinear orders' energies, with a classical Monte Carlo", "program": "The DFT code and UppASD 6.0.2", "known_error": "Our tests had too few crystals with such spins to give its error."}, "notes": ["These values belong to the calculated collinear order, which may well not be the real one, and another order would have others.", "The couplings are from the energies of collinear orders, with the relaxed crystal held. 12 runs were made, in cells of up to 24 atoms. The k-meshes have 20 to 48 points.", "The model leaves out anisotropy, which can hold a collinear order against a small gain.", "The Curie–Weiss temperature is much rougher than an ordering temperature, and can have the wrong sign where couplings compete.", "A coupling's neighbours are the number of such pairs that an atom of its first site has, on average.", "With the same couplings, quantum spins S would have mean-field and Curie–Weiss temperatures (S + 1)/S times as large as these classical ones.", "The model leaves out the spins' dipolar energy, which matters where they order at a few kelvin.", "The remaining notes are on the crystal's structure and ground state.", "The gap in r²SCAN is typically 20 to 30% too narrow, by our tests.", "r²SCAN can choose the wrong magnetic order, or give one to a crystal that really has none."], "caution": "The crystal's structure or ground state is in some doubt; see the notes after the results.", "values": {"neel_temperature_K": null, "mean_field_temperature_K": null, "curie_weiss_temperature_K": -1.7, "model_keeps_the_order": false, "magnon_bandwidth_meV": null, "mean_spins_with_what_they_induce_μB": {"Gd": 7.0}, "chief_couplings": [{"pair": "Gd–Gd", "distance_Å": 3.97, "neighbours": 2, "spins": "parallel", "J_meV": 0.02}, {"pair": "Gd–Gd", "distance_Å": 5.21, "neighbours": 2, "spins": "opposed", "J_meV": -0.1}, {"pair": "Gd–Gd", "distance_Å": 6.55, "neighbours": 4, "spins": "opposed", "J_meV": -0.05}, {"pair": "Gd–Gd", "distance_Å": 6.8, "neighbours": 4, "spins": "parallel", "J_meV": -0.02}]}, "structure": {"cell": {"a": 3.972, "b": 12.999, "c": 10.421}, "sites": [["Ca", "4c", 0, 0.2578, 0.25], ["Gd", "4a", 0, 0, 0], ["Cu", "4c", 0, 0.5211, 0.25], ["Se", "8f", 0, 0.3537, 0.5746], ["S", "4c", 0, 0.9199, 0.25]], "relaxed_in": "r²SCAN", "starting_structure": "a calculated one from the Open Quantum Materials Database"}, "ground_state": {"method": "r²SCAN", "program": "dft", "energy_above_hull_meV_per_atom": 8, "magnetic_order": "antiferromagnetic", "kind_of_order_is_decided_in_this_method": false}, "notes_on_the_results": {"notes": ["They are fitted to E = −Σ J e·e over pairs of unit vectors, so a positive J favours parallel spins. There are 4 couplings, out to 6.8 Å, which take in those of longer bonds. The model lacks a coupling between spins two steps apart along a row of neighbours, at 7.9 Å, which no order in a merely doubled cell can show. The fit misses the energies by 0.02 meV per spin, where those energies span 0.49 meV per spin. So large a misfit could hide weak couplings that matter, so the results are rough. One of the orders lies 0.06 meV per spin below the calculated order.", "All of one atom's couplings add up to: Gd +0.36 meV. In such a sum each counts as positive where it favours this order. In the model, parallel spins lie 0.40 meV per spin above this order, with the structure held.", "Cooled in UppASD, the model ends in another collinear order, 0.08 meV per spin below this order. That gain is 31.5% of the cooled state's energy. In that state the Gd–Gd pairs at 6.80 Å that are parallel in this order have a mean cosine of −1.00.", "In a classical Monte Carlo (UppASD) the cooled state orders at 1.6 K, against 2.1 K in mean field. Since that state isn't the collinear order that was calculated, neither of its temperatures is given as a value.", "The remaining notes are on the crystal's structure and ground state.", "The magnetic order is undecided, since the lowest states are too close to rank with confidence.", "The gap depends on the order: in r²SCAN and on the same k-points, another state, with a net moment of 7.0 μB per formula unit, has a gap that is 0.23 eV narrower."]}, "run_times": {"this_property": ["r²SCAN single point, 7 runs (spin-polarised): from 25 s (12 atoms, 48 k-points) to 80 s (24 atoms, 24 k-points) on 4 vCPUs (Intel Xeon), summing to 6.2 min.", "r²SCAN single point, 5 runs (24 atoms, 20 k-points, spin-polarised): 11 to 30 s each on 16 vCPUs (Intel Xeon), summing to 98 s.", "UppASD, classical Heisenberg Monte Carlo temperature scan with the model's ground state (2 spins and 12 couplings per cell, supercells of some thousands of spins): 25 s on 16 vCPUs (AMD EPYC).", "Together these used 58 vCPU-minutes."]}}